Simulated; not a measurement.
{"formula": "C15H10Cl2O2", "space_group": "P-1", "property": "refractive index and optical absorption", "method": {"name": "r²SCAN+rVV10 by independent particles, moved to HSE06's gap, without excitons, local fields, phonons or spin–orbit coupling", "program": "dft", "known_error": "In our tests on three crystals of molecules or rare-gas atoms the refractive index was 6 to 9% too high, partly because their relaxed cells are denser than the measured ones."}, "notes": ["Local fields, which are strong in a molecule or a molecular ion, would lower the index most along its bonds, and can halve the birefringence, though they hardly changed a carbonate's.", "The onsets rest on HSE06's gap, which is too narrow in such crystals, and leave out excitons, which lower a real edge and so take back much of that error, or reverse it. In our two tests, that gap lay 0.3 and 0.4 eV above the measured edge of absorption.", "Coordinates of k are in the reciprocal axes of the conventional cell."], "caution": "The crystal's structure or ground state is in some doubt; see the notes after the results.", "structure": {"cell": {"a": 6.958, "b": 7.771, "c": 12.654, "alpha": 93.29, "beta": 103.4, "gamma": 109.25}, "sites": [["C", "2i", 0.1797, 0.2419, 0.2352], ["C", "2i", 0.1921, 0.0851, 0.2793], ["C", "2i", 0.2083, 0.2661, 0.1317], ["C", "2i", 0.2371, 0.953, 0.2197], ["C", "2i", 0.2481, 0.1326, 0.0703], ["C", "2i", 0.2624, 0.9762, 0.1157], ["C", "2i", 0.2656, 0.7551, 0.6932], ["C", "2i", 0.2699, 0.6306, 0.7684], ["C", "2i", 0.2759, 0.1478, 0.9578], ["C", "2i", 0.2794, 0.3144, 0.9105], ["C", "2i", 0.2782, 0.7132, 0.5876], ["C", "2i", 0.2876, 0.4599, 0.7364], ["C", "2i", 0.2911, 0.3202, 0.8052], ["C", "2i", 0.2967, 0.5464, 0.5547], ["C", "2i", 0.3011, 0.4231, 0.6286], ["H", "2i", 0.1451, 0.3432, 0.2824], ["H", "2i", 0.1965, 0.3894, 0.0996], ["H", "2i", 0.2534, 0.8854, 0.7195], ["H", "2i", 0.2614, 0.7963, 0.8849], ["H", "2i", 0.269, 0.429, 0.9579], ["H", "2i", 0.2739, 0.8113, 0.5304], ["H", "2i", 0.2975, 0.8738, 0.07], ["H", "2i", 0.3024, 0.1976, 0.765], ["H", "2i", 0.307, 0.5136, 0.4723], ["H", "2i", 0.3155, 0.2927, 0.6046], ["O", "2i", 0.2565, 0.6681, 0.8707], ["O", "2i", 0.2938, 0.0166, 0.9052], ["Cl", "2i", 0.1515, 0.0567, 0.4072], ["Cl", "2i", 0.2655, 0.762, 0.2751]], "relaxed_in": "r²SCAN+rVV10", "starting_structure": "a measured one from the Crystallography Open Database"}, "values": {"refractive_index_at_long_wavelengths": 1.94, "electronic_permittivity": 3.78, "refractive_index_at_589_nm": 2.13, "refractive_index_at_589_nm_by_polarisation": {"nearly perpendicular to the bc plane": 1.56, "at 39° from b": 2.04, "at 35° from c": 2.65}, "birefringence_at_long_wavelengths": 0.766, "birefringence_at_589_nm": 1.094, "abbe_number": null, "onset_of_direct_absorption_at_1_per_μm_eV": 2.58, "onset_above_band_gap_eV": 0.1, "onset_of_direct_absorption_at_10_per_μm_eV": 2.77, "direct_absorption_at_589_nm_per_μm": 0, "efficiency_of_an_ideal_solar_cell_0.5_μm_thick_by_direct_absorption_percent": 10.8}, "ground_state": {"method": "r²SCAN+rVV10", "program": "dft", "energy_above_hull_meV_per_atom": 241, "magnetic_order": "none"}, "notes_on_the_results": {"notes": ["Every transition is moved up by 0.63 eV, which makes the least direct gap 2.51 eV, as in HSE06. The band gap in HSE06 is 2.48 eV, and without phonons nothing is absorbed between the two.", "The transition across r²SCAN+rVV10's least direct gap, at the zone-boundary point k = (−0.5, 0.5, 0.5), is forbidden or nearly so: its Kane energy 2|p|²/m is under 0.01 eV. The first transition at that point whose mean Kane energy is 1 eV or more lies 0.62 eV higher.", "Some polarisation reaches 1 per μm at 2.55 eV, and at 3.79 eV all of them do, a spread of 1.24 eV. The first polarisation lies at 36° from b and the last nearly perpendicular to the bc plane, 88° apart.", "Up to 10 eV, the mean ε₂, smoothed by 0.1 eV, has peaks of 4.1 at 2.9 eV, 3.2 at 3.7 eV, 3.6 at 5.4 eV and 1.4 at 7.5 eV.", "The mean index rises by 0.3411 from 656 to 486 nm, for an Abbe number of 3.3, which doesn't count, since the crystal absorbs at or near those wavelengths.", "Sunlight (AM1.5G) offers 6.5 mA/cm² above the band gap of 2.48 eV, of which a film 500 nm thick on a mirror, with no reflection at its front, absorbs 5.4. With only the radiative loss of a perfect absorber with that gap, a film's efficiency would be 10.8%.", "The remaining notes are on the crystal's structure and ground state.", "Its volume ends 7% smaller than in the measured structure from which it began. The calculation leaves out thermal and zero-point expansion.", "In our tests on crystals of molecules, so narrow a gap in r²SCAN+rVV10 was typically 25 to 40% narrower than HSE06's, which may itself be too narrow."]}, "run_times": {"this_property": ["HSE06 single point with band energies (58 atoms, 18 k-points, bands at 7 k-points): 62 s on 32 vCPUs (Intel Xeon).", "r²SCAN+rVV10 single point with independent-particle optics (58 atoms, 32 k-points, 16-point k-mesh for the optics, 242 bands, k·p interpolation between the k-points): 39 s on 16 vCPUs (AMD EPYC).", "r²SCAN+rVV10 single point with independent-particle optics (58 atoms, 32 k-points, 1 k-point for the optics, 77 empty bands): 52 s on 16 vCPUs (Intel Xeon).", "Together these used 57 vCPU-minutes."]}}